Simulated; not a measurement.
{"formula": "Cs4AgAu3", "space_group": "Pmm2", "property": "electric field gradients and quadrupole couplings", "method": {"name": "r²SCAN", "program": "dft", "known_error": "These runs use's own PAW data, which differ from the ground state's."}, "notes": ["The gradients are for atoms at rest. Vzz is the tensor's principal value of largest size. A coupling is the size of eQVzz/h, for the isotope's tabulated quadrupole moment Q (Stone, IAEA, INDC(NDS)-0833, 2021). A site's number counts its element's sites in the structure's order.", "Spin–orbit coupling is left out, which can move the gradients at and beside Au. In our tests it moved some heavy elements' by next to nothing, and Bi's in Bi₂Se₃ by over half."], "caution": "Some of these results are doubtful; see the notes after them.", "structure": {"cell": {"a": 5.016, "b": 5.118, "c": 12.789}, "sites": [["Cs", "1a", 0, 0, 0], ["Cs", "1b", 0, 0.5, 0.4869], ["Cs", "1c", 0.5, 0, 0.2764], ["Cs", "1d", 0.5, 0.5, 0.7791], ["Ag", "1a", 0, 0, 0.6842], ["Au", "1b", 0, 0.5, 0.1968], ["Au", "1c", 0.5, 0, 0.5785], ["Au", "1d", 0.5, 0.5, 0.0776]], "relaxed_in": "r²SCAN", "starting_structure": "a calculated one from the Alexandria database"}, "values": {"sites": {"Cs1": {"Vzz_1e21_V_per_m2": -5.02, "asymmetry": 0.02, "isotope": "133Cs", "quadrupole_coupling_size_MHz": 0.416, "highest_NQR_line_MHz": 0.089}, "Cs2": {"Vzz_1e21_V_per_m2": 3.39, "asymmetry": 0.86, "isotope": "133Cs", "quadrupole_coupling_size_MHz": 0.281, "highest_NQR_line_MHz": 0.055}, "Cs3": {"Vzz_1e21_V_per_m2": -4.49, "asymmetry": 0.14, "isotope": "133Cs", "quadrupole_coupling_size_MHz": 0.372, "highest_NQR_line_MHz": 0.08}, "Cs4": {"Vzz_1e21_V_per_m2": -2.98, "asymmetry": 0.81, "isotope": "133Cs", "quadrupole_coupling_size_MHz": 0.247, "highest_NQR_line_MHz": 0.049}, "Ag": {"Vzz_1e21_V_per_m2": 8.62, "asymmetry": 0.74}, "Au1": {"Vzz_1e21_V_per_m2": 17.9, "asymmetry": 0.73, "Vzz_axis": "along b", "isotope": "197Au", "quadrupole_coupling_size_MHz": 237, "highest_NQR_line_MHz": 128}, "Au2": {"Vzz_1e21_V_per_m2": 21.3, "asymmetry": 0.92, "Vzz_axis": "along b", "isotope": "197Au", "quadrupole_coupling_size_MHz": 281, "highest_NQR_line_MHz": 159}, "Au3": {"Vzz_1e21_V_per_m2": 18.0, "asymmetry": 0.69, "Vzz_axis": "along b", "isotope": "197Au", "quadrupole_coupling_size_MHz": 238, "highest_NQR_line_MHz": 128}}}, "ground_state": {"method": "r²SCAN", "program": "dft", "energy_above_hull_meV_per_atom": 18, "magnetic_order": "none"}, "notes_on_the_results": {"notes": ["By Löwdin's projections in the DFT code, Au1's d orbitals hold 9.79 electrons, and dxy + dx²−y² − (dxz + dyz)/2 − dz² is 0.00, with z along the axis of Vzz; Au2's d orbitals hold 9.81 electrons, and dxy + dx²−y² − (dxz + dyz)/2 − dz² is 0.00, with z along the axis of Vzz; Au3's d orbitals hold 9.80 electrons, and dxy + dx²−y² − (dxz + dyz)/2 − dz² is 0.00, with z along the axis of Vzz. These counts move charge from anions to cations, so they compare only between sites with like neighbours, and to about 0.03 electron. A positive imbalance makes Vzz more positive, but uneven p orbitals, which aren't counted, often outweigh it.", "The gradient at Au1, Au2 and Au3 is less sure than the known error says. Those of linear gold(I) were 11 to 38% too small, and those of square-planar gold(III) up to 1.9 mm/s off, most of all where the measured one is near zero.", "At Cs1, Cs2, Cs3, Cs4 and Ag, a coarser mesh of k-points may change the gradient by up to a quarter, or by 0.04 × 10²¹ V/m² where it is small.", "Where the asymmetry is near 1, Vzz's sign and axis say little.", "The remaining notes are on the crystal's structure and ground state.", "The ground state's bands, in r²SCAN, touch or overlap only slightly, and that functional can close a real gap."]}, "run_times": {"this_property": ["r²SCAN single point with electric field gradients (8 atoms, 1,300 k-points): 2.1 min on 4 vCPUs (Intel Xeon).", "r²SCAN single point with electric field gradients on a coarser k-mesh as a check (8 atoms, 560 k-points): 2.2 min on 4 vCPUs (Intel Xeon).", "r²SCAN single point (8 atoms, 288 k-points): 1.7 min on 4 vCPUs (Intel Xeon).", "Together these used 24 vCPU-minutes."]}}